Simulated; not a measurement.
{"series": "recombinative desorption, as the cover of the other sites changes (reaction: Cl* + H* → HCl(g); crystal: Si; face: (001)-2×1; a guest atom: with one Ge atom just under the site; at neighbouring atoms of two dimers in one row (Si–Cl and Si–H))", "what_changes": "the cover of the other sites", "about": "These values are gathered from the members' own records, and the series may have further members that aren't given here. A pair of members is compared in the methods that have both. The methods disagree on it if two put it in opposite orders, each by more than any stated margin, and it's otherwise too close to tell if one is within that margin. Signs are counted likewise. A percentage is null where the mean size is within the margin. Agreement between methods doesn't show that they're right.", "quantities": [{"quantity": "the largest rise on the whole way from the reactants to the products, any desorption included, in eV", "methods_and_checks": [{"for": ["H"], "about": "Plane-wave PAW DFT on slabs in the DFT code, with no zero-point terms. A learned potential proposed the structures, r²SCAN+rVV10 converged them, and any other method is a single point on those. This sort of step missed our check against measurements. Against 6 measured barriers to the desorption of H₂ from Si, Ge and diamond, and of HCl and HBr from Ge, with zero-point terms added and the lowest of our mechanisms for each, r²SCAN+rVV10 was off by 0.33 eV on average (15% of their mean size), and too high in 4. On the same structures the error was 0.34 eV (15%) in HSE06-D3(BJ), 0.43 eV (19%) in rev-vdW-DF2, 0.49 eV (21%) in RPBE. Of 8 differences over 0.3 eV between those cases, r²SCAN+rVV10 had the right sign in 8, and was off by 0.63 eV (39%) on average. Most of the references rest on desorption peaks with an assumed prefactor, and are uncertain by about 15%. The largest misses, on diamond, are each for one mechanism. RPBE has no dispersion term, so can put a state that dispersion binds, as it does a large adsorbed molecule, far too high. The methods' agreement is therefore also counted without it. A value “on a cluster” is a hybrid's on the slab, corrected to the named method on a cluster that is cut from it, and so isn't independent of that hybrid's."}, {"for": ["none"], "about": "Plane-wave PAW DFT on slabs in the DFT code, with no zero-point terms. A learned potential proposed the structures, r²SCAN+rVV10 converged them, and any other method is a single point on those. This sort of step missed our check against measurements. Against 6 measured barriers to the desorption of H₂ from Si, Ge and diamond, and of HCl and HBr from Ge, with zero-point terms added and the lowest of our mechanisms for each, r²SCAN+rVV10 was off by 0.33 eV on average (15% of their mean size), and too high in 4. On the same structures the error was 0.34 eV (15%) in HSE06-D3(BJ), 0.43 eV (19%) in rev-vdW-DF2, 0.49 eV (21%) in RPBE. Of 8 differences over 0.3 eV between those cases, r²SCAN+rVV10 had the right sign in 8, and was off by 0.63 eV (39%) on average. Most of the references rest on desorption peaks with an assumed prefactor, and are uncertain by about 15%. The largest misses, on diamond, are each for one mechanism. RPBE has no dispersion term, so can put a state that dispersion binds, as it does a large adsorbed molecule, far too high. The methods' agreement is therefore also counted without it."}], "members": [{"member": "H", "r²SCAN+rVV10": 3.18, "HSE06-D3(BJ)": 3.17, "rev-vdW-DF2": 3.11, "RPBE": 2.85}, {"member": "none", "note": "No saddle was found.", "r²SCAN+rVV10": 2.82, "HSE06-D3(BJ)": 2.68, "rev-vdW-DF2": 2.35, "RPBE": 2.03}], "agreement": {"margin": 0.03, "all methods but RPBE": {"on_each_member's_sign": {"agree": 2, "disagree": 0}, "on_each_pair's_order": {"agree": 1, "disagree": 0}}, "all methods": {"on_each_member's_sign": {"agree": 2, "disagree": 0}, "on_each_pair's_order": {"agree": 1, "disagree": 0}}, "HSE06-D3(BJ) against r²SCAN+rVV10": {"on_each_member's_sign": {"agree": 2, "disagree": 0}, "on_each_pair's_order": {"agree": 1, "disagree": 0}, "mean_difference": -0.075, "mean_absolute_difference_as_percent_of_the_mean_size": 2.5, "mean_absolute_difference_in_changes_between_members_as_percent_of_their_mean_size": 36.1}, "rev-vdW-DF2 against r²SCAN+rVV10": {"on_each_member's_sign": {"agree": 2, "disagree": 0}, "on_each_pair's_order": {"agree": 1, "disagree": 0}, "mean_difference": -0.27, "mean_absolute_difference_as_percent_of_the_mean_size": 9.0, "mean_absolute_difference_in_changes_between_members_as_percent_of_their_mean_size": 111.1}, "RPBE against r²SCAN+rVV10": {"on_each_member's_sign": {"agree": 2, "disagree": 0}, "on_each_pair's_order": {"agree": 1, "disagree": 0}, "mean_difference": -0.56, "mean_absolute_difference_as_percent_of_the_mean_size": 18.7, "mean_absolute_difference_in_changes_between_members_as_percent_of_their_mean_size": 127.8}}}, {"quantity": "the reaction energy, in eV", "methods_and_checks": [{"for": ["H"], "about": "Plane-wave PAW DFT on slabs in the DFT code, with no zero-point terms. A learned potential proposed the structures, r²SCAN+rVV10 converged them, and any other method is a single point on those. This sort of step missed our check against measurements. Against 6 measured barriers to the desorption of H₂ from Si, Ge and diamond, and of HCl and HBr from Ge, with zero-point terms added and the lowest of our mechanisms for each, r²SCAN+rVV10 was off by 0.33 eV on average (15% of their mean size), and too high in 4. On the same structures the error was 0.34 eV (15%) in HSE06-D3(BJ), 0.43 eV (19%) in rev-vdW-DF2, 0.49 eV (21%) in RPBE. Of 8 differences over 0.3 eV between those cases, r²SCAN+rVV10 had the right sign in 8, and was off by 0.63 eV (39%) on average. Most of the references rest on desorption peaks with an assumed prefactor, and are uncertain by about 15%. The largest misses, on diamond, are each for one mechanism. RPBE has no dispersion term, so can put a state that dispersion binds, as it does a large adsorbed molecule, far too high. The methods' agreement is therefore also counted without it. A value “on a cluster” is a hybrid's on the slab, corrected to the named method on a cluster that is cut from it, and so isn't independent of that hybrid's."}, {"for": ["none"], "about": "Plane-wave PAW DFT on slabs in the DFT code, with no zero-point terms. A learned potential proposed the structures, r²SCAN+rVV10 converged them, and any other method is a single point on those. This sort of step missed our check against measurements. Against 6 measured barriers to the desorption of H₂ from Si, Ge and diamond, and of HCl and HBr from Ge, with zero-point terms added and the lowest of our mechanisms for each, r²SCAN+rVV10 was off by 0.33 eV on average (15% of their mean size), and too high in 4. On the same structures the error was 0.34 eV (15%) in HSE06-D3(BJ), 0.43 eV (19%) in rev-vdW-DF2, 0.49 eV (21%) in RPBE. Of 8 differences over 0.3 eV between those cases, r²SCAN+rVV10 had the right sign in 8, and was off by 0.63 eV (39%) on average. Most of the references rest on desorption peaks with an assumed prefactor, and are uncertain by about 15%. The largest misses, on diamond, are each for one mechanism. RPBE has no dispersion term, so can put a state that dispersion binds, as it does a large adsorbed molecule, far too high. The methods' agreement is therefore also counted without it."}], "members": [{"member": "H", "r²SCAN+rVV10": 3.18, "HSE06-D3(BJ)": 3.17, "rev-vdW-DF2": 3.11, "RPBE": 2.76}, {"member": "none", "r²SCAN+rVV10": 2.82, "HSE06-D3(BJ)": 2.68, "rev-vdW-DF2": 2.35, "RPBE": 2.03}], "agreement": {"margin": 0.03, "all methods but RPBE": {"on_each_member's_sign": {"agree": 2, "disagree": 0}, "on_each_pair's_order": {"agree": 1, "disagree": 0}}, "all methods": {"on_each_member's_sign": {"agree": 2, "disagree": 0}, "on_each_pair's_order": {"agree": 1, "disagree": 0}}, "HSE06-D3(BJ) against r²SCAN+rVV10": {"on_each_member's_sign": {"agree": 2, "disagree": 0}, "on_each_pair's_order": {"agree": 1, "disagree": 0}, "mean_difference": -0.075, "mean_absolute_difference_as_percent_of_the_mean_size": 2.5, "mean_absolute_difference_in_changes_between_members_as_percent_of_their_mean_size": 36.1}, "rev-vdW-DF2 against r²SCAN+rVV10": {"on_each_member's_sign": {"agree": 2, "disagree": 0}, "on_each_pair's_order": {"agree": 1, "disagree": 0}, "mean_difference": -0.27, "mean_absolute_difference_as_percent_of_the_mean_size": 9.0, "mean_absolute_difference_in_changes_between_members_as_percent_of_their_mean_size": 111.1}, "RPBE against r²SCAN+rVV10": {"on_each_member's_sign": {"agree": 2, "disagree": 0}, "on_each_pair's_order": {"agree": 1, "disagree": 0}, "mean_difference": -0.605, "mean_absolute_difference_as_percent_of_the_mean_size": 20.2, "mean_absolute_difference_in_changes_between_members_as_percent_of_their_mean_size": 102.8}}}]}